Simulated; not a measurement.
{"formula": "BaB2S4", "space_group": "R-3c", "property": "Bader charges", "method": {"name": "r²SCAN+rVV10, with Bader's analysis of the density", "program": "our DFT code", "known_error": "In our tests on over 100 crystals, our DFT code's and VASP's mean charges of an element differed by 0.01 e in the median, and by about 0.3 e at most, in perchlorates, where our DFT code's match a calculation with all the electrons."}, "notes": ["A Bader charge is not an oxidation state: in a salt it's usually smaller, and in an alloy it also counts how the atoms share the space.", "Our own script averages the atoms' charges, and gives any maximum of the density on a bond between two like atoms of a non-metal or metalloid to those atoms.", "The remaining notes are on the crystal's structure and ground state.", "The gap in r²SCAN+rVV10 is typically 20 to 30% too narrow, by our tests."], "caution": "The crystal's structure or ground state is in some doubt; see the notes after the results.", "values": {"mean_charges_e": {"Ba": 1.56, "B": 1.78, "S": -1.28}, "mean_basin_volumes_Å3": {"Ba": 28.2, "B": 4.4, "S": 32.2}}, "structure": {"cell": {"a": 8.822, "c": 44.863}, "sites": [["Ba", "6a", 0, 0, 0.25], ["Ba", "12c", 0, 0, 0.1506], ["B", "36f", 0.0314, 0.2129, 0.4597], ["S", "36f", 0.0332, 0.2269, 0.5422], ["S", "36f", 0.0374, 0.2796, 0.7971]], "relaxed_in": "r²SCAN+rVV10", "starting_structure": "a calculated one from the Open Quantum Materials Database"}, "ground_state": {"method": "r²SCAN+rVV10", "program": "our DFT code", "energy_above_hull_meV_per_atom": 32, "magnetic_order": "none"}, "notes_on_the_results": {"notes": ["The remaining notes are on the crystal's structure and ground state.", "The crystal lies 32 meV per atom above another structure of this formula, a measured one (COD 1510637) in space group Cc."]}, "run_times": {"this_property": ["Our DFT code, r²SCAN+rVV10 single point with Bader charges (42 atoms, 49 k-points): 29 s on 16 vCPUs (AMD EPYC)."]}}